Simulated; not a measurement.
{"material": "amorphous SiO₂/largely crystalline HfO₂ with an oxide layer of 50% La and 50% Zr, at 3.6×10¹⁴ cations/cm²", "family": "thinner and thicker dipole layers between amorphous silica and largely crystalline hafnia", "design": {"dopant": "La", "codopant": "Zr", "share": 50, "cations": 4}, "added_cations_1e14_per_cm2": {"La": 1.81, "Zr": 1.81}, "method": "Learned potentials made this structure. NEP89 quenched the two films, and PET-MAD relaxed them, and then, with every mass set to 25 u, melted the middle of the stack at 5000 K, held it at 3200 K for 4.5 ps, cooled it to 1400 K in 9 ps and then to 100 K, and relaxed it. r²SCAN at 500 eV (PAW, Γ point, dipole correction) then relaxed it for up to 12 steps, towards 0.12 eV/Å. Atoms tagged 0 stayed where the potentials put them, and those tagged 2 moved as one body. The undoped stacks' and crystalline oxides' values were calculated beforehand in the DFT code, with the same PAW files. A threshold shift is the vacuum step of a blank, which is the same stack with a layer of HfO₂, less this stack's. The blank's layer has as many cations as this one. What HSE06 adds to the blank is taken from a blank with eight. No cell was tested for whether bonds still join the silica to the hafnia.", "check_against_measurements": "At this dose the method failed its check. With La, Al and Y, mean shifts from the blank were 0.165 V off, where predicting no shift gives 0.166, though the three came out in the measured order. From the stack with no layer, which wasn't the check's zero, they were 0.05 V off. The measured values were interpolated or scaled from other doses, and the other elements and quantities are unchecked at this one. Measured with La alone, in other stacks: −55 mV for each 10¹⁴/cm² (Suarez-Segovia et al., IEEE Electron Device Letters), and −0.35 V from a cap of unknown dose (Sato et al., VLSI Symposium 2008). No measured shift was compared for Zr.", "limits": "There is no silicon channel, gate metal or fixed charge, and the layer was put at the interface by hand. The potentials have no explicit long-range electrostatics. PET-MAD's energies favour large dipoles more than r²SCAN's do, so it probably exaggerates differences between layers. The slab's free faces can set its gap. The melt's height is fixed by an assumed volume for each oxide, which the added thickness mostly repeats.", "note": "This is one small glass. Its step scatters from glass to glass by 0.6 to 1.2 V, depending on the layer, so only the mean of many is a prediction. A state's shares are as the DFT code divides it among the atoms, and another division would give other shares.", "zero_of_the_shifts": "The blank only adds HfO₂ to HfO₂, which should shift nothing, yet its vacuum step lies 0.21 ± 0.05 V from that of the stack with no layer, for an unknown cause. So the zero of these shifts is unsure by about that much, and those from the blank were mostly more negative than the measured ones.", "threshold_shift_of_all_cells_V": {"mean": -0.257, "standard_error": 0.071, "cells": 127, "mean_from_the_stack_with_no_layer": -0.046}, "r2SCAN": {"vacuum_step_hafnia_less_silica_eV": -1.346, "slab_gap_eV": 4.259, "highest_filled_state_shares": {"O": 0.94, "Si": 0.0, "Hf": 0.05, "La": 0.0, "Zr": 0.01}, "lowest_empty_state_shares": {"O": 0.39, "Si": 0.0, "Hf": 0.61, "La": 0.0, "Zr": 0.01}, "threshold_shift_V": -0.506, "largest_force_left_eV_per_angstrom": 0.09, "dopants": {"La": {"effective_coordination_number": 3.66, "oxygen_bond_angstrom": 2.343, "share_of_its_oxygens_on_Si": 0.44, "share_of_its_oxygens_on_Hf": 0.67}, "Zr": {"effective_coordination_number": 5.88, "oxygen_bond_angstrom": 2.1, "share_of_its_oxygens_on_Si": 0.27, "share_of_its_oxygens_on_Hf": 0.82}}, "Si_O_Si_bridges": 44, "oxygens_on_one_Si": 8, "O_O_bonds": 0}, "structure_from_the_learned_potentials": {"cell_angstrom": [10.5, 10.5, 28.0], "elements": "O O O O Si O Si O O O O O Si O O Si Si Si O Si Si O O O Si O Si O O Si O O O Si O O O O O Si Si O O Si O O O O O Si Si O O O O O O Si Si O Si O O O Si Si O O Si O O Si O O Hf Hf O O O O O O O O O Hf Hf O Hf O Hf Hf Hf Hf O O Hf O Hf O O O O O O O O Hf Hf O Hf Hf Hf O O O Hf O O O O O O Hf O Hf O O O O O O Hf Hf O O O Hf O O O O Hf Hf La O La Zr Zr O O O O O O", "tags": "10110000110111101011100100001110110111110001000101110100000011100101001011211212112221121211122221221211121222221122222121121111121221211112221211111111111", "positions_angstrom": [[3.88, 8.295, 10.366], [8.443, 6.073, 7.853], [5.134, 3.69, 11.077], [5.187, 10.174, 11.809], [9.724, 2.888, 8.335], [2.887, 0.908, 8.039], [4.263, 3.494, 7.007], [10.034, 6.24, 5.844], [1.14, 9.222, 9.908], [10.236, 1.974, 19.048], [4.219, 4.968, 6.34], [8.883, 6.076, 10.577], [3.541, 1.72, 9.251], [3.036, 5.638, 10.568], [9.921, 4.951, 12.911], [7.697, 0.242, 5.864], [8.071, 1.605, 13.873], [8.454, 5.959, 6.22], [7.691, 0.06, 13.859], [4.468, 6.518, 13.915], [4.413, 5.111, 11.302], [3.634, 6.554, 8.202], [2.22, 6.694, 6.038], [9.006, 2.042, 12.539], [1.938, 1.7, 6.953], [7.77, 4.581, 5.63], [6.352, 8.117, 6.124], [4.83, 7.526, 5.98], [7.44, 4.116, 9.594], [5.991, 0.544, 10.666], [6.841, 1.878, 11.134], [3.028, 2.708, 6.251], [8.928, 8.799, 9.047], [8.654, 5.219, 9.238], [8.655, 2.882, 7.147], [9.468, 2.003, 9.738], [4.436, 7.934, 13.034], [4.188, 5.292, 12.883], [2.51, 1.221, 10.44], [10.075, 1.876, 11.26], [7.491, 9.409, 8.507], [9.236, 10.458, 5.421], [0.541, 7.594, 7.938], [1.642, 10.4, 10.938], [6.641, 9.567, 5.392], [3.904, 3.24, 8.599], [10.012, 4.357, 8.969], [6.87, 9.941, 9.894], [6.643, 8.289, 7.707], [3.932, 6.787, 9.761], [6.761, 3.528, 10.982], [2.558, 9.656, 12.074], [7.672, 0.173, 7.499], [0.198, 0.389, 11.472], [0.144, 10.117, 7.706], [0.609, 8.67, 5.537], [5.844, 3.1, 6.836], [0.024, 8.908, 8.786], [0.727, 7.261, 6.338], [7.322, 1.73, 5.312], [8.684, 5.664, 12.157], [3.435, 6.366, 15.149], [5.335, 6.192, 10.43], [1.306, 0.767, 5.781], [0.179, 10.134, 6.075], [4.039, 9.0, 11.851], [0.671, 2.4, 7.754], [7.42, 4.534, 12.138], [3.73, 6.478, 6.604], [7.495, 7.1, 5.578], [4.968, 1.104, 9.576], [7.357, 3.101, 6.219], [7.561, 2.041, 18.67], [5.118, 2.023, 18.998], [7.451, 7.233, 22.26], [1.056, 3.709, 18.605], [0.114, 8.92, 18.873], [8.599, 1.984, 22.687], [7.992, 0.179, 16.956], [8.925, 3.735, 20.875], [0.695, 2.892, 11.8], [5.071, 9.026, 19.017], [3.349, 5.48, 22.685], [0.952, 3.731, 20.682], [0.912, 8.983, 22.64], [1.278, 0.565, 18.668], [0.303, 2.981, 13.782], [8.6, 8.982, 22.688], [6.207, 3.696, 18.485], [6.2, 3.736, 20.675], [3.965, 9.076, 16.816], [1.24, 10.225, 15.457], [1.15, 7.041, 18.551], [7.452, 3.734, 22.261], [3.355, 8.987, 22.684], [6.159, 8.985, 22.629], [4.791, 8.986, 21.154], [7.638, 3.686, 16.86], [10.043, 8.984, 21.165], [3.354, 1.984, 22.684], [8.544, 5.457, 15.282], [3.671, 3.734, 20.867], [7.692, 9.086, 18.872], [2.393, 10.248, 17.286], [5.367, 10.43, 16.8], [3.675, 7.234, 20.875], [1.268, 1.324, 14.377], [4.79, 1.986, 21.154], [7.454, 0.232, 22.261], [0.91, 1.985, 22.642], [10.042, 1.985, 21.167], [2.204, 3.732, 22.264], [6.368, 0.279, 18.486], [1.214, 4.383, 14.753], [8.924, 7.237, 20.869], [6.154, 5.484, 22.632], [2.204, 7.234, 22.265], [6.201, 7.232, 20.673], [0.953, 7.236, 20.681], [5.27, 4.354, 16.575], [3.674, 0.236, 20.868], [4.934, 5.458, 18.965], [10.058, 8.993, 15.363], [2.209, 0.233, 22.266], [10.198, 3.761, 17.137], [6.538, 7.438, 18.563], [9.187, 2.13, 15.004], [2.834, 9.099, 15.136], [2.291, 2.206, 18.516], [0.907, 5.488, 22.633], [2.88, 7.603, 17.828], [8.597, 5.486, 22.684], [4.788, 5.483, 21.156], [3.958, 5.838, 17.136], [6.158, 1.986, 22.628], [2.231, 5.212, 18.036], [10.298, 5.49, 19.082], [8.968, 5.468, 17.277], [7.48, 5.548, 18.63], [8.927, 0.234, 20.875], [0.953, 0.233, 20.685], [6.202, 0.233, 20.675], [9.199, 9.127, 17.352], [10.038, 5.487, 21.16], [7.56, 8.38, 14.483], [0.018, 0.462, 17.056], [0.475, 6.357, 14.511], [6.808, 4.424, 15.09], [8.974, 2.011, 17.222], [8.491, 7.07, 12.948], [8.02, 7.514, 16.931], [6.857, 2.683, 14.118], [5.3, 7.397, 16.932], [0.068, 6.826, 16.896], [5.999, 6.289, 14.424]]}, "structure_after_r2SCAN": {"cell_angstrom": [10.5, 10.5, 28.0], "elements": "O O O O Si O Si O O O O O Si O O Si Si Si O Si Si O O O Si O Si O O Si O O O Si O O O O O Si Si O O Si O O O O O Si Si O O O O O O Si Si O Si O O O Si Si O O Si O O Si O O Hf Hf O O O O O O O O O Hf Hf O Hf O Hf Hf Hf Hf O O Hf O Hf O O O O O O O O Hf Hf O Hf Hf Hf O O O Hf O O O O O O Hf O Hf O O O O O O Hf Hf O O O Hf O O O O Hf Hf La O La Zr Zr O O O O O O", "tags": "10110000110111101011100100001110110111110001000101110100000011100101001011211212112221121211122221221211121222221122222121121111121221211112221211111111111", "positions_angstrom": [[3.881, 8.464, 10.224], [8.443, 6.073, 7.853], [5.135, 3.833, 11.053], [5.169, 10.32, 11.757], [9.724, 2.888, 8.335], [2.887, 0.908, 8.039], [4.263, 3.494, 7.007], [10.034, 6.24, 5.844], [1.08, 9.285, 9.939], [10.312, 2.607, 18.849], [4.219, 4.968, 6.34], [8.937, 6.178, 10.479], [3.548, 1.74, 9.232], [3.057, 5.83, 10.64], [9.894, 5.215, 12.858], [7.697, 0.242, 5.864], [8.093, 1.94, 13.839], [8.454, 5.959, 6.22], [7.733, 0.393, 13.87], [4.48, 6.775, 13.813], [4.459, 5.269, 11.307], [3.634, 6.554, 8.202], [2.22, 6.694, 6.038], [8.985, 2.284, 12.446], [1.938, 1.7, 6.953], [7.77, 4.581, 5.63], [6.352, 8.117, 6.124], [4.83, 7.526, 5.98], [7.454, 4.174, 9.591], [6.021, 0.643, 10.622], [6.813, 1.996, 11.114], [3.028, 2.708, 6.251], [8.925, 8.793, 9.028], [8.676, 5.241, 9.218], [8.655, 2.882, 7.147], [9.423, 1.992, 9.693], [4.37, 8.075, 12.845], [4.324, 5.434, 12.901], [2.498, 1.304, 10.416], [10.049, 2.004, 11.206], [7.491, 9.409, 8.507], [9.236, 10.458, 5.421], [0.541, 7.594, 7.938], [1.595, 10.512, 10.908], [6.641, 9.567, 5.392], [3.904, 3.24, 8.599], [10.012, 4.357, 8.969], [6.9, 10.003, 9.892], [6.643, 8.289, 7.707], [3.942, 6.915, 9.735], [6.759, 3.651, 10.984], [2.534, 9.766, 12.007], [7.672, 0.173, 7.499], [0.189, 0.533, 11.494], [0.144, 10.117, 7.706], [0.609, 8.67, 5.537], [5.844, 3.1, 6.836], [0.024, 8.908, 8.786], [0.727, 7.261, 6.338], [7.322, 1.73, 5.312], [8.665, 5.892, 12.06], [3.403, 6.735, 15.009], [5.354, 6.338, 10.39], [1.306, 0.767, 5.781], [0.179, 10.134, 6.075], [4.017, 9.168, 11.717], [0.671, 2.4, 7.754], [7.402, 4.749, 12.089], [3.73, 6.478, 6.604], [7.495, 7.1, 5.578], [4.987, 1.134, 9.511], [7.357, 3.101, 6.219], [7.646, 2.678, 18.524], [5.186, 2.66, 18.812], [7.526, 7.873, 22.056], [1.124, 4.327, 18.4], [0.167, 9.512, 18.648], [8.674, 2.623, 22.484], [8.04, 0.847, 16.815], [9.0, 4.374, 20.671], [0.649, 3.104, 11.594], [5.136, 9.646, 18.804], [3.424, 6.119, 22.481], [1.027, 4.37, 20.478], [0.988, 9.622, 22.436], [1.355, 1.183, 18.457], [0.337, 3.34, 13.582], [8.676, 9.621, 22.484], [6.299, 4.306, 18.308], [6.275, 4.375, 20.471], [4.088, 9.692, 16.663], [1.339, 10.679, 15.296], [1.22, 7.646, 18.325], [7.527, 4.373, 22.057], [3.43, 9.626, 22.48], [6.234, 9.624, 22.425], [4.866, 9.625, 20.951], [7.739, 4.274, 16.7], [10.118, 9.623, 20.962], [3.429, 2.623, 22.48], [8.522, 6.049, 15.101], [3.746, 4.373, 20.663], [7.753, 9.71, 18.681], [2.461, 10.781, 17.128], [5.407, 11.12, 16.634], [3.75, 7.874, 20.671], [1.328, 1.699, 14.135], [4.866, 2.625, 20.95], [7.53, 0.872, 22.057], [0.985, 2.624, 22.439], [10.117, 2.624, 20.963], [2.279, 4.372, 22.061], [6.434, 0.928, 18.292], [1.382, 4.703, 14.482], [8.999, 7.876, 20.666], [6.229, 6.124, 22.428], [2.279, 7.873, 22.062], [6.276, 7.872, 20.469], [1.028, 7.876, 20.477], [5.346, 4.898, 16.44], [3.749, 0.876, 20.664], [5.03, 6.112, 18.788], [10.156, 9.495, 15.248], [2.284, 0.873, 22.062], [10.294, 4.378, 16.902], [6.621, 8.051, 18.373], [9.25, 2.596, 14.871], [2.982, 9.616, 14.978], [2.35, 2.819, 18.269], [0.982, 6.127, 22.429], [2.968, 8.179, 17.625], [8.672, 6.126, 22.48], [4.863, 6.123, 20.953], [4.046, 6.424, 17.006], [6.233, 2.626, 22.424], [2.337, 5.81, 17.917], [10.355, 6.113, 18.878], [9.027, 6.077, 17.072], [7.552, 6.162, 18.442], [9.002, 0.873, 20.671], [1.028, 0.872, 20.482], [6.277, 0.872, 20.471], [9.245, 9.802, 17.164], [10.113, 6.126, 20.956], [7.678, 8.622, 14.34], [0.094, 1.059, 16.856], [0.695, 6.682, 14.348], [6.853, 4.84, 14.935], [9.066, 2.629, 17.068], [8.431, 7.355, 12.688], [8.148, 8.102, 16.786], [6.882, 3.016, 14.08], [5.395, 7.996, 16.715], [0.226, 7.282, 16.642], [6.011, 6.683, 14.327]]}, "run_times": ["melt and quench of 2 cells with the learned potential PET-MAD, 64 runs (155 atoms): 3,767 to 5,596 s each on 4 vCPUs (AMD EPYC, Intel Xeon).", "r²SCAN relaxation, 128 runs (155 atoms): 109 to 782 s each on 16 vCPUs (AMD EPYC, Intel Xeon).", "HSE06 single point, 3 runs (155 atoms): 532 to 714 s each on 16 vCPUs (AMD EPYC, Intel Xeon)."]}